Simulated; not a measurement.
{"formula": "Mg8IrBi2", "space_group": "C2/m", "property": "optical response and colour of a metal", "method": {"name": "r²SCAN", "program": "dft", "known_error": "In our tests on 21 metals, its reflectance near 633 nm missed the measured one by 4 percentage points in the median, but by 19 to 28 in copper, TiN and AuAl₂, and in an earlier test by 38 in VN."}, "notes": ["The spectrum is that of independent particles, without local fields or spin–orbit coupling. The free electrons' damping isn't calculated, but taken as 0.1 eV. The transitions between bands are smeared by 0.1 eV, and their lifetimes, which would smooth peaks and dips, are left out.", "A reflectance is a flat surface's at normal incidence, and the colour is that of its mirror reflection in daylight. They and ε are means over polarisations. The film is free-standing and has that mean ε, and the sunlight is AM1.5G. The sphere is far smaller than the wavelength, and a value for a range is a mean over photon energy.", "The lowest plasmon is taken as the first energy at which ε₁ rises through zero with an ε₂ under 2, or under 5 if that zero is sharp. The strongest peak of energy loss can lie far higher. Over 8 eV ε₁ often grazes zero, so the plasmon can be many eV wide, and another zero could have counted. Its energy hasn't been tested against measurement."], "values": {"unscreened_plasma_energy_of_free_electrons_eV": 3.43, "least_unscreened_plasma_energy_over_polarisations_eV": 3.04, "polarisation_of_plasmon_and_onset": "in the direction in which the crystal conducts best", "lowest_plasmon_eV": 12.32, "interband_onset_eV": null, "reflectance_percent": {"450 nm": 57, "550 nm": 56, "633 nm": 57, "650 nm": 57}, "permittivity_at_633_nm": {"ε1": 2.5, "ε2": 27}, "interband_ε2": {"0.5 eV": 28, "0.75 eV": 16, "1 eV": 21, "1.25 eV": 31, "1.5 eV": 28, "2 eV": 26, "3 eV": 17, "5 eV": 4.9}, "colour_CIELAB": {"L*": 80, "a*": 2, "b*": 0, "C*": 2}, "sunlight_absorbed_by_an_opaque_piece_percent": 44, "daylight_through_a_10_nm_film_percent": 19, "width_of_hyperbolic_range_eV": 0.0, "absorption_of_a_small_sphere_in_water_um2_per_um3": {"400 to 700 nm": 12, "700 to 1350 nm": 4.2}, "mean_interband_ε2_from_800_to_2500_nm": 24}, "structure": {"cell": {"a": 16.645, "b": 4.703, "c": 6.994, "beta": 113.9}, "sites": [["Mg", "4i", 0.0822, 0, 0.4082], ["Mg", "4i", 0.1431, 0, 0.9272], ["Mg", "4i", 0.3326, 0, 0.7614], ["Mg", "4i", 0.4781, 0, 0.1792], ["Ir", "2a", 0, 0, 0], ["Bi", "4i", 0.3173, 0, 0.3163]], "relaxed_in": "r²SCAN", "starting_structure": "a calculated one from the Alexandria database"}, "ground_state": {"method": "r²SCAN", "program": "dft", "energy_above_hull_meV_per_atom": 88, "magnetic_order": "none"}, "notes_on_the_results": {"notes": ["The free electrons' plasma energy is 3.43 eV (3.8 along b, 3.4 at 55° from a and 3.0 at 31° from c). The plasmon is given for light polarised in the direction in which the crystal conducts best. That polarisation's ε₁ first rises through zero at 0.83 eV, but with an ε₂ of 16 that is too damped to count as a plasmon. The lowest zero that is sharp, or has little loss, is the plasmon at 12.32 eV.", "Up to 8 eV, the mean ε₂ of the transitions between bands has a local peak of 31 at 1.3 eV. For light polarised in the direction in which the crystal conducts best, the ε₂ of the transitions between bands is already over 1 at 0.3 eV, the lowest energy that is looked at, so no onset is given. A clear window, in which it stays under 1 just above the plasmon, is looked for only where the plasmon lies under 5 eV.", "At 633 nm, by axis, ε is −5.0 + 25i nearly perpendicular to the bc plane, 4.7 + 29i at 8° from c and 7.7 + 26i along b. Depending on the polarisation, the reflectance runs from 54 to 61%, a contrast of 6 points by the unrounded values.", "The absorption of a small sphere of it in water has no strong, clear peak between 0.5 and 5 eV, but rises to 90 μm² per μm³ by 5 eV. The sphere's plasmon needs ε₁ near −3.5 and a small ε₂.", "From 1.48 eV to 2.75 eV, ε₁ is negative for one polarisation and positive for another, and that is the widest of several such stretches. But to count as hyperbolic it has to be larger in size than ε₂ in both, and no such range is 0.05 eV wide. Within that stretch it comes nearest at 2.00 eV, where ε is −5.7 + 24i nearly perpendicular to the bc plane and 6.2 + 26i along b."]}, "run_times": {"this_property": ["r²SCAN single point with independent-particle optics (11 atoms, 243 k-points, 142 bands, k·p interpolation between the k-points): 52 s on 16 vCPUs (Intel Xeon)."]}}